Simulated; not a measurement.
{"formula": "CaYO2Cl", "space_group": "C2/m", "property": "refractive index and optical absorption", "method": {"name": "r²SCAN by independent particles, moved to HSE06's gap, without excitons, local fields, phonons or spin–orbit coupling", "program": "dft", "known_error": "In our tests on 54 crystals with direct gaps over 1.2 eV, it missed the refractive index measured below the gap by 3% on average, while Abbe numbers were about a quarter too high, and absorption near the edge was often only half the measured."}, "notes": ["The remaining notes are on the crystal's structure and ground state.", "The gap in r²SCAN is typically 20 to 30% too narrow, by our tests."], "structure": {"cell": {"a": 12.122, "b": 3.969, "c": 7.938, "beta": 98.28}, "sites": [["Ca", "4i", 0.1002, 0, 0.2962], ["Y", "4i", 0.3668, 0, 0.048], ["O", "4i", 0.181, 0, 0.0617], ["O", "4i", 0.4604, 0, 0.8172], ["Cl", "4i", 0.151, 0, 0.6489]], "relaxed_in": "r²SCAN", "starting_structure": "a calculated one from the Open Quantum Materials Database"}, "values": {"refractive_index_at_long_wavelengths": 1.78, "electronic_permittivity": 3.18, "refractive_index_at_589_nm": 1.81, "refractive_index_at_589_nm_by_polarisation": {"at 28° from c": 1.79, "at 19° from a": 1.82, "along b": 1.82}, "birefringence_at_long_wavelengths": 0.022, "birefringence_at_589_nm": 0.024, "abbe_number": 44, "onset_of_direct_absorption_at_1_per_μm_eV": 5.67, "onset_above_band_gap_eV": 0.15, "onset_of_direct_absorption_at_10_per_μm_eV": 6.7, "direct_absorption_at_589_nm_per_μm": 0, "efficiency_of_an_ideal_solar_cell_0.5_μm_thick_by_direct_absorption_percent": 0.0}, "ground_state": {"method": "r²SCAN", "program": "dft", "energy_above_hull_meV_per_atom": 29, "magnetic_order": "none"}, "notes_on_the_results": {"notes": ["Every transition is moved up by 0.83 eV, which makes the least direct gap 5.51 eV, as in HSE06. That is also its band gap.", "The transition across r²SCAN's least direct gap, at Γ, is allowed: its Kane energy 2|p|²/m is 1.38 eV, as a mean over polarisations.", "Some polarisation reaches 1 per μm at 5.53 eV, and at 6.56 eV all of them do, a spread of 1.02 eV. The first polarisation lies at 39° from a and the last at 48° from c, 90° apart.", "Up to 13 eV, the mean ε₂, smoothed by 0.1 eV, has a peak of 5.6 at 10.3 eV.", "The onsets share the error of HSE06's gap. In our tests on crystals other than halides to which it gave 4 to 6 eV, HSE06 missed 14 measured band gaps by 0.4 eV on average, nearly always too narrow, and 28 edges of absorption by as much, either way."]}, "run_times": {"this_property": ["HSE06 single point with band energies (10 atoms, 30 k-points, bands at 6 k-points): 11 s on 16 vCPUs (Intel Xeon).", "r²SCAN single point with independent-particle optics (10 atoms, 108 k-points, 98 bands, k·p interpolation between the k-points): 53 s on 4 vCPUs (Intel Xeon).", "r²SCAN single point with independent-particle optics (10 atoms, 108 k-points, 1 k-point for the optics, 43 empty bands): 38 s on 4 vCPUs (Intel Xeon).", "Together these used 9.0 vCPU-minutes."]}}